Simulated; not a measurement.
{"material": "amorphous PrScO₃ on GaN", "family": "amorphous insulators on GaN and silicon carbide", "design": {"channel": "GaN", "host": "Sc", "guest": "Pr", "share": 0.5, "nitrogen": 0}, "what": "one periodic stack of amorphous PrScO₃ and GaN(0001), with two interfaces", "formula": "Ga120Pr21Sc21H18N120O72", "method": "Quenched from the melt with the learned potential PET-MAD, and partly relaxed in r²SCAN (our DFT code) with the channel's inner planes held. The barriers use this stack's line-up, HSE06 edges for the channel, and dielectric-dependent PBE0 edges for the vibrating glass. The channel is two mirrored halves, whose backs are capped with hydrogen and face each other across a gap.", "check_against_measurements": {"summary": "Barriers for holes were compared with 18 photoemission values from three groups, mostly of simple oxides on GaN. A change of insulator within one group's values was 0.63 eV off, against 1.03 eV for predicting no change, but among the metal oxides alone it was hardly better than predicting no change. Barriers for electrons failed the same check (1.6 eV off, no better than no change), and oxynitrides, the interface's own dipole and the other properties are unchecked.", "properties": {"barrier for holes": {"bar": "missed, with an error in a change of 0.63 eV, where 0.5 was allowed and predicting no change gives 1.03", "least_change_taken_as_resolved": "0.65 eV"}}, "failed": {"barrier for electrons": "an error in a change of 1.63 eV, against a bar of 0.50 and 1.60 for predicting no change"}}, "known_limit": "Against 12 measured cases on GaN and SiC, ten of this method's conduction edges were within about 0.8 eV, as often high as low. MgO's was about 3 eV too low, and that of an oxide of Al and Ti 1.5 eV too high. So a change in the barrier for electrons between insulators was no better than predicting none. Where our DFT code holds a lanthanide's 4f shell in the core, it uses pslibrary's PAW files with an added f projector. That projector was set by agreement with VASP, so a repeat in VASP isn't wholly independent.", "caveats": ["The learned potential treated Pr as La. DFT has Pr with its 4f shell in the core, so the edges leave out any 4f levels.", "By our own rule, a cell is partly crystallised if its cations' strongest Bragg peak is over half a perfect crystal's. Glassy ones have 0.15 to 0.4 of it, and some lie between.", "The hybrid's gaps of these glasses can miss those of real films by about 2 eV either way. Silica's is 9.9 eV against a measured 8.9 (Afanas'ev and Stesmans, 2000), and MgO's barriers on GaN are 2.3 eV for holes and 0.1 for electrons, against a measured 1.2 and 2.8 (Supardan and colleagues, 2019)."], "quench_ps": 13.8, "partly_crystallised": false, "strongest_bragg_peak_of_the_cations": 0.249, "barriers_ev": {"electrons": 1.371, "holes": 0.815}, "r2scan_gap_at_one_k_point_ev": 2.399, "largest_force_left_ev_angstrom": 0.371, "structure_from_learned_potential": {"lattice_angstrom": [[9.567, 5.524, 0.0], [-9.567, 5.524, 0.0], [0.0, 0.0, 46.572]], "sites_fractional": [["Ga", 0.0072, 0.5046, 0.603], ["Ga", 0.1687, 0.8357, 0.5933], ["Ga", 0.0082, 0.0114, 0.6044], ["Ga", 0.1684, 0.337, 0.6016], ["Ga", 0.3396, 0.6743, 0.6025], ["Ga", 0.3454, 0.171, 0.5989], ["Ga", 0.4915, 0.4911, 0.6041], ["Ga", 0.6708, 0.8356, 0.6026], ["Ga", 0.5062, 0.0013, 0.6038], ["Ga", 0.6753, 0.3429, 0.6034], ["Ga", 0.8387, 0.6703, 0.6047], ["Ga", 0.8309, 0.167, 0.6042], ["N", 0.1709, 0.6697, 0.5875], ["N", 0.3394, 0.9995, 0.5875], ["N", 0.1744, 0.1721, 0.5886], ["N", 0.3336, 0.5041, 0.5887], ["N", 0.506, 0.8375, 0.5884], ["N", 0.5097, 0.3397, 0.5875], ["N", 0.6661, 0.6632, 0.5909], ["N", 0.8393, 0.004, 0.5896], ["N", 0.6685, 0.1712, 0.5895], ["N", 0.8426, 0.508, 0.5892], ["N", 0.0026, 0.8412, 0.5897], ["N", 0.9988, 0.333, 0.5894], ["Ga", 0.1669, 0.6644, 0.5454], ["Ga", 0.3367, 0.0017, 0.5452], ["Ga", 0.1671, 0.1673, 0.5465], ["Ga", 0.334, 0.5005, 0.5468], ["Ga", 0.5009, 0.834, 0.5468], ["Ga", 0.5026, 0.3358, 0.5462], ["Ga", 0.6659, 0.6655, 0.5479], ["Ga", 0.8339, 0.0009, 0.5473], ["Ga", 0.6672, 0.1677, 0.5473], ["Ga", 0.8344, 0.501, 0.5472], ["Ga", 0.9972, 0.834, 0.5462], ["Ga", 0.9991, 0.3327, 0.5471], ["N", 0.0, 0.5, 0.5329], ["N", 0.1667, 0.8333, 0.5329], ["N", 0.0, 0.0, 0.5329], ["N", 0.1667, 0.3333, 0.5329], ["N", 0.3333, 0.6667, 0.5329], ["N", 0.3333, 0.1667, 0.5329], ["N", 0.5, 0.5, 0.5329], ["N", 0.6667, 0.8333, 0.5329], ["N", 0.5, 0.0, 0.5329], ["N", 0.6667, 0.3333, 0.5329], ["N", 0.8333, 0.6667, 0.5329], ["N", 0.8333, 0.1667, 0.5329], ["Ga", 0.0, 0.5, 0.4909], ["Ga", 0.1667, 0.8333, 0.4909], ["Ga", 0.0, 0.0, 0.4909], ["Ga", 0.1667, 0.3333, 0.4909], ["Ga", 0.3333, 0.6667, 0.4909], ["Ga", 0.3333, 0.1667, 0.4909], ["Ga", 0.5, 0.5, 0.4909], ["Ga", 0.6667, 0.8333, 0.4909], ["Ga", 0.5, 0.0, 0.4909], ["Ga", 0.6667, 0.3333, 0.4909], ["Ga", 0.8333, 0.6667, 0.4909], ["Ga", 0.8333, 0.1667, 0.4909], ["N", 0.1667, 0.6667, 0.4772], ["N", 0.3333, 1.0, 0.4772], ["N", 0.1667, 0.1667, 0.4772], ["N", 0.3333, 0.5, 0.4772], ["N", 0.5, 0.8333, 0.4772], ["N", 0.5, 0.3333, 0.4772], ["N", 0.6667, 0.6667, 0.4772], ["N", 0.8333, 1.0, 0.4772], ["N", 0.6667, 0.1667, 0.4772], ["N", 0.8333, 0.5, 0.4772], ["N", 0.0, 0.8333, 0.4772], ["N", 1.0, 0.3333, 0.4772], ["Ga", 0.1667, 0.6667, 0.4352], ["Ga", 0.3333, 1.0, 0.4352], ["Ga", 0.1667, 0.1667, 0.4352], ["Ga", 0.3333, 0.5, 0.4352], ["Ga", 0.5, 0.8333, 0.4352], ["Ga", 0.5, 0.3333, 0.4352], ["Ga", 0.6667, 0.6667, 0.4352], ["Ga", 0.8333, 1.0, 0.4352], ["Ga", 0.6667, 0.1667, 0.4352], ["Ga", 0.8333, 0.5, 0.4352], ["Ga", 0.0, 0.8333, 0.4352], ["Ga", 1.0, 0.3333, 0.4352], ["N", 0.0, 0.5, 0.4214], ["N", 0.1667, 0.8333, 0.4214], ["N", 0.0, 0.0, 0.4214], ["N", 0.1667, 0.3333, 0.4214], ["N", 0.3333, 0.6667, 0.4214], ["N", 0.3333, 0.1667, 0.4214], ["N", 0.5, 0.5, 0.4214], ["N", 0.6667, 0.8333, 0.4214], ["N", 0.5, 0.0, 0.4214], ["N", 0.6667, 0.3333, 0.4214], ["N", 0.8333, 0.6667, 0.4214], ["N", 0.8333, 0.1667, 0.4214], ["Ga", 0.0, 0.5, 0.3794], ["Ga", 0.1667, 0.8333, 0.3794], ["Ga", 0.0, 0.0, 0.3794], ["Ga", 0.1667, 0.3333, 0.3794], ["Ga", 0.3333, 0.6667, 0.3794], ["Ga", 0.3333, 0.1667, 0.3794], ["Ga", 0.5, 0.5, 0.3794], ["Ga", 0.6667, 0.8333, 0.3794], ["Ga", 0.5, 0.0, 0.3794], ["Ga", 0.6667, 0.3333, 0.3794], ["Ga", 0.8333, 0.6667, 0.3794], ["Ga", 0.8333, 0.1667, 0.3794], ["N", 0.1667, 0.6667, 0.3656], ["N", 0.3333, 1.0, 0.3656], ["N", 0.1667, 0.1667, 0.3656], ["N", 0.3333, 0.5, 0.3656], ["N", 0.5, 0.8333, 0.3656], ["N", 0.5, 0.3333, 0.3656], ["N", 0.6667, 0.6667, 0.3656], ["N", 0.8333, 1.0, 0.3656], ["N", 0.6667, 0.1667, 0.3656], ["N", 0.8333, 0.5, 0.3656], ["N", 0.0, 0.8333, 0.3656], ["N", 1.0, 0.3333, 0.3656], ["H", 0.3333, 1.0, 0.3437], ["H", 0.1667, 0.1667, 0.3437], ["H", 0.3333, 0.5, 0.3437], ["H", 0.5, 0.8333, 0.3437], ["H", 0.6667, 0.6667, 0.3437], ["H", 0.6667, 0.1667, 0.3437], ["H", 0.8333, 0.5, 0.3437], ["H", 0.0, 0.8333, 0.3437], ["H", 1.0, 0.3333, 0.3437], ["Ga", 0.9957, 0.4949, 0.0095], ["Ga", 0.1622, 0.8305, 0.9976], ["Ga", 0.9982, 0.9969, 0.0021], ["Ga", 0.1657, 0.3283, 0.9992], ["Ga", 0.3244, 0.6564, 0.9995], ["Ga", 0.3348, 0.1647, 0.9976], ["Ga", 0.4948, 0.4982, 0.0011], ["Ga", 0.6668, 0.8295, 0.9997], ["Ga", 0.4988, 0.0003, 0.998], ["Ga", 0.664, 0.3278, 0.0017], ["Ga", 0.8304, 0.6609, 0.9971], ["Ga", 0.8301, 0.1605, 0.0012], ["N", 0.1632, 0.6651, 0.0137], ["N", 0.3296, 0.9951, 0.0122], ["N", 0.1672, 0.1638, 0.0136], ["N", 0.3267, 0.4953, 0.0146], ["N", 0.4939, 0.8274, 0.0116], ["N", 0.4979, 0.331, 0.0138], ["N", 0.667, 0.6629, 0.0133], ["N", 0.8315, 0.996, 0.0149], ["N", 0.6641, 0.1615, 0.0147], ["N", 0.83, 0.4977, 0.0146], ["N", 0.9963, 0.8272, 0.0132], ["N", 0.999, 0.3287, 0.0141], ["Ga", 0.1692, 0.6696, 0.0565], ["Ga", 0.3332, 0.9999, 0.0547], ["Ga", 0.1678, 0.1665, 0.0555], ["Ga", 0.3325, 0.4994, 0.056], ["Ga", 0.4997, 0.8333, 0.0547], ["Ga", 0.4987, 0.3325, 0.0556], ["Ga", 0.6673, 0.6666, 0.0553], ["Ga", 0.8329, 0.9989, 0.0563], ["Ga", 0.6658, 0.1653, 0.0561], ["Ga", 0.8306, 0.5005, 0.0569], ["Ga", 0.9995, 0.8319, 0.0552], ["Ga", 0.0004, 0.3303, 0.0569], ["N", 0.0, 0.5, 0.0695], ["N", 0.1667, 0.8333, 0.0695], ["N", 0.0, 0.0, 0.0695], ["N", 0.1667, 0.3333, 0.0695], ["N", 0.3333, 0.6667, 0.0695], ["N", 0.3333, 0.1667, 0.0695], ["N", 0.5, 0.5, 0.0695], ["N", 0.6667, 0.8333, 0.0695], ["N", 0.5, 0.0, 0.0695], ["N", 0.6667, 0.3333, 0.0695], ["N", 0.8333, 0.6667, 0.0695], ["N", 0.8333, 0.1667, 0.0695], ["Ga", 0.0, 0.5, 0.1115], ["Ga", 0.1667, 0.8333, 0.1115], ["Ga", 0.0, 0.0, 0.1115], ["Ga", 0.1667, 0.3333, 0.1115], ["Ga", 0.3333, 0.6667, 0.1115], ["Ga", 0.3333, 0.1667, 0.1115], ["Ga", 0.5, 0.5, 0.1115], ["Ga", 0.6667, 0.8333, 0.1115], ["Ga", 0.5, 0.0, 0.1115], ["Ga", 0.6667, 0.3333, 0.1115], ["Ga", 0.8333, 0.6667, 0.1115], ["Ga", 0.8333, 0.1667, 0.1115], ["N", 0.1667, 0.6667, 0.1253], ["N", 0.3333, 1.0, 0.1253], ["N", 0.1667, 0.1667, 0.1253], ["N", 0.3333, 0.5, 0.1253], ["N", 0.5, 0.8333, 0.1253], ["N", 0.5, 0.3333, 0.1253], ["N", 0.6667, 0.6667, 0.1253], ["N", 0.8333, 1.0, 0.1253], ["N", 0.6667, 0.1667, 0.1253], ["N", 0.8333, 0.5, 0.1253], ["N", 0.0, 0.8333, 0.1253], ["N", 1.0, 0.3333, 0.1253], ["Ga", 0.1667, 0.6667, 0.1673], ["Ga", 0.3333, 1.0, 0.1673], ["Ga", 0.1667, 0.1667, 0.1673], ["Ga", 0.3333, 0.5, 0.1673], ["Ga", 0.5, 0.8333, 0.1673], ["Ga", 0.5, 0.3333, 0.1673], ["Ga", 0.6667, 0.6667, 0.1673], ["Ga", 0.8333, 1.0, 0.1673], ["Ga", 0.6667, 0.1667, 0.1673], ["Ga", 0.8333, 0.5, 0.1673], ["Ga", 0.0, 0.8333, 0.1673], ["Ga", 1.0, 0.3333, 0.1673], ["N", 0.0, 0.5, 0.181], ["N", 0.1667, 0.8333, 0.181], ["N", 0.0, 0.0, 0.181], ["N", 0.1667, 0.3333, 0.181], ["N", 0.3333, 0.6667, 0.181], ["N", 0.3333, 0.1667, 0.181], ["N", 0.5, 0.5, 0.181], ["N", 0.6667, 0.8333, 0.181], ["N", 0.5, 0.0, 0.181], ["N", 0.6667, 0.3333, 0.181], ["N", 0.8333, 0.6667, 0.181], ["N", 0.8333, 0.1667, 0.181], ["Ga", 0.0, 0.5, 0.2231], ["Ga", 0.1667, 0.8333, 0.2231], ["Ga", 0.0, 0.0, 0.2231], ["Ga", 0.1667, 0.3333, 0.2231], ["Ga", 0.3333, 0.6667, 0.2231], ["Ga", 0.3333, 0.1667, 0.2231], ["Ga", 0.5, 0.5, 0.2231], ["Ga", 0.6667, 0.8333, 0.2231], ["Ga", 0.5, 0.0, 0.2231], ["Ga", 0.6667, 0.3333, 0.2231], ["Ga", 0.8333, 0.6667, 0.2231], ["Ga", 0.8333, 0.1667, 0.2231], ["N", 0.1667, 0.6667, 0.2368], ["N", 0.3333, 1.0, 0.2368], ["N", 0.1667, 0.1667, 0.2368], ["N", 0.3333, 0.5, 0.2368], ["N", 0.5, 0.8333, 0.2368], ["N", 0.5, 0.3333, 0.2368], ["N", 0.6667, 0.6667, 0.2368], ["N", 0.8333, 1.0, 0.2368], ["N", 0.6667, 0.1667, 0.2368], ["N", 0.8333, 0.5, 0.2368], ["N", 0.0, 0.8333, 0.2368], ["N", 1.0, 0.3333, 0.2368], ["H", 0.3333, 1.0, 0.2587], ["H", 0.1667, 0.1667, 0.2587], ["H", 0.3333, 0.5, 0.2587], ["H", 0.5, 0.8333, 0.2587], ["H", 0.6667, 0.6667, 0.2587], ["H", 0.6667, 0.1667, 0.2587], ["H", 0.8333, 0.5, 0.2587], ["H", 0.0, 0.8333, 0.2587], ["H", 1.0, 0.3333, 0.2587], ["Sc", 0.8356, 0.0039, 0.9376], ["Sc", 0.4951, 0.8445, 0.8376], ["O", 0.0266, 0.3746, 0.6906], ["O", 0.3065, 0.6349, 0.6975], ["Sc", 0.3181, 0.4789, 0.9353], ["O", 0.7012, 0.3666, 0.6429], ["O", 0.4846, 0.5371, 0.7588], ["O", 0.1029, 0.8787, 0.7966], ["Pr", 0.4851, 0.8154, 0.9349], ["Sc", 0.2432, 0.2012, 0.6588], ["Sc", 0.2831, 0.9659, 0.8208], ["O", 0.8526, 0.8543, 0.9092], ["Sc", 0.2466, 0.1054, 0.7254], ["Pr", 0.4607, 0.714, 0.7354], ["Pr", 0.6122, 0.6267, 0.8027], ["O", 0.8499, 0.2485, 0.8668], ["O", 0.0923, 0.236, 0.8601], ["O", 0.5043, 0.0422, 0.8478], ["Sc", 0.2021, 0.5112, 0.6637], ["O", 0.4521, 0.453, 0.6432], ["O", 0.2464, 0.0351, 0.6831], ["O", 0.6847, 0.0185, 0.9144], ["O", 0.4813, 0.6182, 0.9095], ["O", 0.6097, 0.3974, 0.7904], ["Pr", 0.5499, 0.1012, 0.7441], ["O", 0.8916, 0.3754, 0.9181], ["O", 0.7951, 0.7047, 0.8359], ["O", 0.1376, 0.9872, 0.9119], ["O", 0.0445, 0.5213, 0.6416], ["O", 0.5162, 0.0183, 0.9585], ["Sc", 0.1769, 0.1629, 0.9374], ["O", 0.5447, 0.8076, 0.7995], ["Pr", 0.6345, 0.6352, 0.6663], ["O", 0.8149, 0.1498, 0.6444], ["O", 0.6478, 0.7992, 0.7006], ["O", 0.3725, 0.4093, 0.8133], ["O", 0.6755, 0.8363, 0.6421], ["O", 0.9085, 0.0934, 0.7579], ["O", 0.1667, 0.3216, 0.9597], ["Pr", 0.1089, 0.7555, 0.7472], ["O", 0.7118, 0.154, 0.7953], ["Sc", 0.6691, 0.0864, 0.8754], ["Pr", 0.0782, 0.5983, 0.9319], ["Pr", 0.347, 0.0269, 0.8964], ["O", 0.2733, 0.7758, 0.8322], ["O", 0.7852, 0.8245, 0.7712], ["O", 0.9263, 0.0398, 0.8135], ["Sc", 0.0094, 0.9898, 0.7787], ["O", 0.1441, 0.4843, 0.8403], ["O", 0.3417, 0.1763, 0.9584], ["Sc", 0.9796, 0.8336, 0.9389], ["Sc", 0.1964, 0.6431, 0.868], ["O", 0.4465, 0.2568, 0.7381], ["O", 0.314, 0.9646, 0.7349], ["Pr", 0.6874, 0.4841, 0.7418], ["O", 0.3312, 0.6864, 0.6414], ["O", 0.0813, 0.7251, 0.6939], ["O", 0.7037, 0.319, 0.7114], ["Pr", 0.6707, 0.7062, 0.8796], ["Sc", 0.7336, 0.9763, 0.7867], ["Pr", 0.2802, 0.5742, 0.7995], ["Sc", 0.9835, 0.2019, 0.6678], ["O", 0.8638, 0.052, 0.6949], ["O", 0.1841, 0.4911, 0.9018], ["O", 0.6384, 0.9456, 0.7481], ["O", 0.6748, 0.921, 0.8588], ["O", 0.8574, 0.689, 0.6441], ["O", 0.0429, 0.0491, 0.6443], ["Sc", 0.8025, 0.4171, 0.8805], ["Sc", 0.6987, 0.1902, 0.9393], ["O", 0.4158, 0.1312, 0.7973], ["O", 0.8417, 0.6497, 0.9576], ["O", 0.1801, 0.2261, 0.6983], ["O", 0.1351, 0.8014, 0.9582], ["O", 0.8343, 0.1561, 0.9622], ["O", 0.3757, 0.168, 0.6371], ["Pr", 0.9917, 0.8677, 0.6807], ["O", 0.7798, 0.4025, 0.8365], ["O", 0.5131, 0.9973, 0.6432], ["O", 0.0055, 0.6015, 0.8785], ["O", 0.4501, 0.6467, 0.8475], ["Pr", 0.074, 0.2909, 0.7368], ["O", 0.2711, 0.6984, 0.7615], ["Sc", 0.6756, 0.97, 0.6708], ["O", 0.782, 0.6227, 0.7015], ["Pr", 0.0095, 0.0059, 0.8683], ["O", 0.6048, 0.2123, 0.9012], ["O", 0.6792, 0.8452, 0.9607], ["O", 0.8985, 0.595, 0.771], ["Pr", 0.9367, 0.6321, 0.8189], ["O", 0.018, 0.93, 0.7315], ["Pr", 0.8878, 0.4948, 0.6775], ["Sc", 0.0063, 0.3016, 0.895], ["O", 0.9987, 0.9955, 0.9618], ["O", 0.6787, 0.3294, 0.9628], ["Pr", 0.959, 0.2667, 0.8197], ["O", 0.1904, 0.1731, 0.7639], ["O", 0.2846, 0.6277, 0.9594], ["O", 0.6896, 0.5062, 0.891], ["O", 0.2249, 0.027, 0.8551], ["Pr", 0.3179, 0.8407, 0.6773], ["Sc", 0.3933, 0.2956, 0.7798], ["Pr", 0.3197, 0.4093, 0.8627], ["O", 0.1619, 0.3297, 0.6422], ["Pr", 0.5688, 0.4093, 0.9331], ["O", 0.4751, 0.5071, 0.9625], ["Pr", 0.5416, 0.1938, 0.6709], ["Sc", 0.8048, 0.9251, 0.7304], ["O", 0.0004, 0.1391, 0.9122], ["Sc", 0.6169, 0.2445, 0.8147], ["O", 0.3007, 0.7959, 0.9001], ["O", 0.5402, 0.002, 0.6974], ["O", 0.0848, 0.3957, 0.7801], ["O", 0.3247, 0.3181, 0.9108]]}, "structure_after_r2scan": {"lattice_angstrom": [[9.567, 5.524, 0.0], [-9.567, 5.524, 0.0], [0.0, 0.0, 46.572]], "sites_fractional": [["Ga", 0.0057, 0.5017, 0.6032], ["Ga", 0.1686, 0.8348, 0.5942], ["Ga", 0.0056, 0.0077, 0.6046], ["Ga", 0.1673, 0.335, 0.6024], ["Ga", 0.3373, 0.674, 0.6031], ["Ga", 0.3457, 0.173, 0.5997], ["Ga", 0.4921, 0.4949, 0.6041], ["Ga", 0.6699, 0.8349, 0.6028], ["Ga", 0.5049, 0.0005, 0.6047], ["Ga", 0.6737, 0.3419, 0.6043], ["Ga", 0.8385, 0.669, 0.6048], ["Ga", 0.8301, 0.1658, 0.6045], ["N", 0.169, 0.6685, 0.5875], ["N", 0.3388, 0.0004, 0.5883], ["N", 0.1731, 0.1701, 0.5889], ["N", 0.3311, 0.5036, 0.5889], ["N", 0.5047, 0.8367, 0.5888], ["N", 0.5095, 0.3411, 0.5877], ["N", 0.6675, 0.6646, 0.5905], ["N", 0.8382, 0.003, 0.5896], ["N", 0.6673, 0.1704, 0.5899], ["N", 0.8411, 0.5058, 0.5894], ["N", 0.002, 0.8392, 0.5895], ["N", 0.9982, 0.3306, 0.5893], ["Ga", 0.1668, 0.6644, 0.5457], ["Ga", 0.3365, 0.0017, 0.5458], ["Ga", 0.1669, 0.1672, 0.547], ["Ga", 0.3333, 0.5004, 0.5471], ["Ga", 0.5007, 0.834, 0.5472], ["Ga", 0.503, 0.3361, 0.5466], ["Ga", 0.6662, 0.6657, 0.548], ["Ga", 0.8339, 0.0009, 0.5475], ["Ga", 0.6671, 0.1677, 0.5478], ["Ga", 0.8341, 0.5006, 0.5475], ["Ga", 0.9974, 0.8339, 0.5465], ["Ga", 0.9991, 0.3322, 0.5473], ["N", 0.0, 0.5, 0.5329], ["N", 0.1667, 0.8333, 0.5329], ["N", 0.0, 0.0, 0.5329], ["N", 0.1667, 0.3333, 0.5329], ["N", 0.3333, 0.6667, 0.5329], ["N", 0.3333, 0.1667, 0.5329], ["N", 0.5, 0.5, 0.5329], ["N", 0.6667, 0.8333, 0.5329], ["N", 0.5, 0.0, 0.5329], ["N", 0.6667, 0.3333, 0.5329], ["N", 0.8333, 0.6667, 0.5329], ["N", 0.8333, 0.1667, 0.5329], ["Ga", 0.0, 0.5, 0.4909], ["Ga", 0.1667, 0.8333, 0.4909], ["Ga", 0.0, 0.0, 0.4909], ["Ga", 0.1667, 0.3333, 0.4909], ["Ga", 0.3333, 0.6667, 0.4909], ["Ga", 0.3333, 0.1667, 0.4909], ["Ga", 0.5, 0.5, 0.4909], ["Ga", 0.6667, 0.8333, 0.4909], ["Ga", 0.5, 0.0, 0.4909], ["Ga", 0.6667, 0.3333, 0.4909], ["Ga", 0.8333, 0.6667, 0.4909], ["Ga", 0.8333, 0.1667, 0.4909], ["N", 0.1667, 0.6667, 0.4772], ["N", 0.3333, 1.0, 0.4772], ["N", 0.1667, 0.1667, 0.4772], ["N", 0.3333, 0.5, 0.4772], ["N", 0.5, 0.8333, 0.4772], ["N", 0.5, 0.3333, 0.4772], ["N", 0.6667, 0.6667, 0.4772], ["N", 0.8333, 1.0, 0.4772], ["N", 0.6667, 0.1667, 0.4772], ["N", 0.8333, 0.5, 0.4772], ["N", 0.0, 0.8333, 0.4772], ["N", 1.0, 0.3333, 0.4772], ["Ga", 0.1667, 0.6667, 0.4352], ["Ga", 0.3333, 1.0, 0.4352], ["Ga", 0.1667, 0.1667, 0.4352], ["Ga", 0.3333, 0.5, 0.4352], ["Ga", 0.5, 0.8333, 0.4352], ["Ga", 0.5, 0.3333, 0.4352], ["Ga", 0.6667, 0.6667, 0.4352], ["Ga", 0.8333, 1.0, 0.4352], ["Ga", 0.6667, 0.1667, 0.4352], ["Ga", 0.8333, 0.5, 0.4352], ["Ga", 0.0, 0.8333, 0.4352], ["Ga", 1.0, 0.3333, 0.4352], ["N", 0.0, 0.5, 0.4214], ["N", 0.1667, 0.8333, 0.4214], ["N", 0.0, 0.0, 0.4214], ["N", 0.1667, 0.3333, 0.4214], ["N", 0.3333, 0.6667, 0.4214], ["N", 0.3333, 0.1667, 0.4214], ["N", 0.5, 0.5, 0.4214], ["N", 0.6667, 0.8333, 0.4214], ["N", 0.5, 0.0, 0.4214], ["N", 0.6667, 0.3333, 0.4214], ["N", 0.8333, 0.6667, 0.4214], ["N", 0.8333, 0.1667, 0.4214], ["Ga", 0.0, 0.5, 0.3794], ["Ga", 0.1667, 0.8333, 0.3794], ["Ga", 0.0, 0.0, 0.3794], ["Ga", 0.1667, 0.3333, 0.3794], ["Ga", 0.3333, 0.6667, 0.3794], ["Ga", 0.3333, 0.1667, 0.3794], ["Ga", 0.5, 0.5, 0.3794], ["Ga", 0.6667, 0.8333, 0.3794], ["Ga", 0.5, 0.0, 0.3794], ["Ga", 0.6667, 0.3333, 0.3794], ["Ga", 0.8333, 0.6667, 0.3794], ["Ga", 0.8333, 0.1667, 0.3794], ["N", 0.1667, 0.6667, 0.3656], ["N", 0.3333, 1.0, 0.3656], ["N", 0.1667, 0.1667, 0.3656], ["N", 0.3333, 0.5, 0.3656], ["N", 0.5, 0.8333, 0.3656], ["N", 0.5, 0.3333, 0.3656], ["N", 0.6667, 0.6667, 0.3656], ["N", 0.8333, 1.0, 0.3656], ["N", 0.6667, 0.1667, 0.3656], ["N", 0.8333, 0.5, 0.3656], ["N", 0.0, 0.8333, 0.3656], ["N", 1.0, 0.3333, 0.3656], ["H", 0.3333, 1.0, 0.3437], ["H", 0.1667, 0.1667, 0.3437], ["H", 0.3333, 0.5, 0.3437], ["H", 0.5, 0.8333, 0.3437], ["H", 0.6667, 0.6667, 0.3437], ["H", 0.6667, 0.1667, 0.3437], ["H", 0.8333, 0.5, 0.3437], ["H", 0.0, 0.8333, 0.3437], ["H", 1.0, 0.3333, 0.3437], ["Ga", 0.9967, 0.4965, 0.0088], ["Ga", 0.1622, 0.8309, 0.9971], ["Ga", 0.9986, 0.9974, 0.0015], ["Ga", 0.1665, 0.3293, 0.9988], ["Ga", 0.3275, 0.6592, 0.9986], ["Ga", 0.3354, 0.1657, 0.9976], ["Ga", 0.4961, 0.4989, 0.0006], ["Ga", 0.6665, 0.8302, 0.9986], ["Ga", 0.499, 0.9994, 0.9977], ["Ga", 0.6639, 0.3288, 0.0015], ["Ga", 0.8308, 0.6624, 0.9965], ["Ga", 0.8306, 0.1618, 0.001], ["N", 0.1652, 0.6662, 0.0133], ["N", 0.3302, 0.9957, 0.012], ["N", 0.1673, 0.1646, 0.0134], ["N", 0.3279, 0.4969, 0.0142], ["N", 0.4955, 0.8283, 0.0119], ["N", 0.4983, 0.3319, 0.0139], ["N", 0.6674, 0.6644, 0.0129], ["N", 0.8318, 0.9964, 0.0144], ["N", 0.6645, 0.1622, 0.0145], ["N", 0.8307, 0.4989, 0.0143], ["N", 0.9968, 0.8283, 0.013], ["N", 1.0, 0.3301, 0.014], ["Ga", 0.1695, 0.6698, 0.0561], ["Ga", 0.3332, 0.9999, 0.0544], ["Ga", 0.1676, 0.1665, 0.0552], ["Ga", 0.3327, 0.4998, 0.0556], ["Ga", 0.4999, 0.8332, 0.0545], ["Ga", 0.4987, 0.3328, 0.0555], ["Ga", 0.6674, 0.6669, 0.0549], ["Ga", 0.8328, 0.9987, 0.0558], ["Ga", 0.6656, 0.1653, 0.0558], ["Ga", 0.8306, 0.5007, 0.0565], ["Ga", 0.9994, 0.8321, 0.0549], ["Ga", 0.0005, 0.3306, 0.0565], ["N", 0.0, 0.5, 0.0695], ["N", 0.1667, 0.8333, 0.0695], ["N", 0.0, 0.0, 0.0695], ["N", 0.1667, 0.3333, 0.0695], ["N", 0.3333, 0.6667, 0.0695], ["N", 0.3333, 0.1667, 0.0695], ["N", 0.5, 0.5, 0.0695], ["N", 0.6667, 0.8333, 0.0695], ["N", 0.5, 0.0, 0.0695], ["N", 0.6667, 0.3333, 0.0695], ["N", 0.8333, 0.6667, 0.0695], ["N", 0.8333, 0.1667, 0.0695], ["Ga", 0.0, 0.5, 0.1115], ["Ga", 0.1667, 0.8333, 0.1115], ["Ga", 0.0, 0.0, 0.1115], ["Ga", 0.1667, 0.3333, 0.1115], ["Ga", 0.3333, 0.6667, 0.1115], ["Ga", 0.3333, 0.1667, 0.1115], ["Ga", 0.5, 0.5, 0.1115], ["Ga", 0.6667, 0.8333, 0.1115], ["Ga", 0.5, 0.0, 0.1115], ["Ga", 0.6667, 0.3333, 0.1115], ["Ga", 0.8333, 0.6667, 0.1115], ["Ga", 0.8333, 0.1667, 0.1115], ["N", 0.1667, 0.6667, 0.1253], ["N", 0.3333, 1.0, 0.1253], ["N", 0.1667, 0.1667, 0.1253], ["N", 0.3333, 0.5, 0.1253], ["N", 0.5, 0.8333, 0.1253], ["N", 0.5, 0.3333, 0.1253], ["N", 0.6667, 0.6667, 0.1253], ["N", 0.8333, 1.0, 0.1253], ["N", 0.6667, 0.1667, 0.1253], ["N", 0.8333, 0.5, 0.1253], ["N", 0.0, 0.8333, 0.1253], ["N", 1.0, 0.3333, 0.1253], ["Ga", 0.1667, 0.6667, 0.1673], ["Ga", 0.3333, 1.0, 0.1673], ["Ga", 0.1667, 0.1667, 0.1673], ["Ga", 0.3333, 0.5, 0.1673], ["Ga", 0.5, 0.8333, 0.1673], ["Ga", 0.5, 0.3333, 0.1673], ["Ga", 0.6667, 0.6667, 0.1673], ["Ga", 0.8333, 1.0, 0.1673], ["Ga", 0.6667, 0.1667, 0.1673], ["Ga", 0.8333, 0.5, 0.1673], ["Ga", 0.0, 0.8333, 0.1673], ["Ga", 1.0, 0.3333, 0.1673], ["N", 0.0, 0.5, 0.181], ["N", 0.1667, 0.8333, 0.181], ["N", 0.0, 0.0, 0.181], ["N", 0.1667, 0.3333, 0.181], ["N", 0.3333, 0.6667, 0.181], ["N", 0.3333, 0.1667, 0.181], ["N", 0.5, 0.5, 0.181], ["N", 0.6667, 0.8333, 0.181], ["N", 0.5, 0.0, 0.181], ["N", 0.6667, 0.3333, 0.181], ["N", 0.8333, 0.6667, 0.181], ["N", 0.8333, 0.1667, 0.181], ["Ga", 0.0, 0.5, 0.2231], ["Ga", 0.1667, 0.8333, 0.2231], ["Ga", 0.0, 0.0, 0.2231], ["Ga", 0.1667, 0.3333, 0.2231], ["Ga", 0.3333, 0.6667, 0.2231], ["Ga", 0.3333, 0.1667, 0.2231], ["Ga", 0.5, 0.5, 0.2231], ["Ga", 0.6667, 0.8333, 0.2231], ["Ga", 0.5, 0.0, 0.2231], ["Ga", 0.6667, 0.3333, 0.2231], ["Ga", 0.8333, 0.6667, 0.2231], ["Ga", 0.8333, 0.1667, 0.2231], ["N", 0.1667, 0.6667, 0.2368], ["N", 0.3333, 1.0, 0.2368], ["N", 0.1667, 0.1667, 0.2368], ["N", 0.3333, 0.5, 0.2368], ["N", 0.5, 0.8333, 0.2368], ["N", 0.5, 0.3333, 0.2368], ["N", 0.6667, 0.6667, 0.2368], ["N", 0.8333, 1.0, 0.2368], ["N", 0.6667, 0.1667, 0.2368], ["N", 0.8333, 0.5, 0.2368], ["N", 0.0, 0.8333, 0.2368], ["N", 1.0, 0.3333, 0.2368], ["H", 0.3333, 1.0, 0.2587], ["H", 0.1667, 0.1667, 0.2587], ["H", 0.3333, 0.5, 0.2587], ["H", 0.5, 0.8333, 0.2587], ["H", 0.6667, 0.6667, 0.2587], ["H", 0.6667, 0.1667, 0.2587], ["H", 0.8333, 0.5, 0.2587], ["H", 0.0, 0.8333, 0.2587], ["H", 1.0, 0.3333, 0.2587], ["Sc", 0.8368, 0.007, 0.9375], ["Sc", 0.4798, 0.8432, 0.8384], ["O", 0.0283, 0.373, 0.6912], ["O", 0.3112, 0.6301, 0.6975], ["Sc", 0.3213, 0.4821, 0.9358], ["O", 0.6984, 0.3643, 0.6437], ["O", 0.4906, 0.5214, 0.7565], ["O", 0.1008, 0.8783, 0.7949], ["Pr", 0.4874, 0.8188, 0.9311], ["Sc", 0.2289, 0.1802, 0.6596], ["Sc", 0.2791, 0.9758, 0.819], ["O", 0.8561, 0.8598, 0.9077], ["Sc", 0.2457, 0.0987, 0.7258], ["Pr", 0.4559, 0.6975, 0.7367], ["Pr", 0.6375, 0.6238, 0.8006], ["O", 0.8437, 0.2445, 0.8667], ["O", 0.0997, 0.2626, 0.8584], ["O", 0.5033, 0.0515, 0.8467], ["Sc", 0.2058, 0.5091, 0.6638], ["O", 0.4551, 0.4763, 0.6428], ["O", 0.2436, 0.0221, 0.6823], ["O", 0.6906, 0.0249, 0.9144], ["O", 0.4797, 0.6084, 0.9077], ["O", 0.6088, 0.3911, 0.7889], ["Pr", 0.5444, 0.0919, 0.7455], ["O", 0.8875, 0.3746, 0.918], ["O", 0.8035, 0.7064, 0.8374], ["O", 0.1374, 0.9897, 0.9112], ["O", 0.0395, 0.5075, 0.6415], ["O", 0.5169, 0.012, 0.9585], ["Sc", 0.1778, 0.1619, 0.937], ["O", 0.5457, 0.7869, 0.8035], ["Pr", 0.6405, 0.6382, 0.6664], ["O", 0.8136, 0.1455, 0.6445], ["O", 0.6426, 0.7962, 0.7008], ["O", 0.3982, 0.4353, 0.8149], ["O", 0.6738, 0.8352, 0.6421], ["O", 0.9002, 0.0873, 0.7581], ["O", 0.1675, 0.3229, 0.9593], ["Pr", 0.1056, 0.7513, 0.7481], ["O", 0.7061, 0.1446, 0.7961], ["Sc", 0.6628, 0.0867, 0.8757], ["Pr", 0.0792, 0.5981, 0.9305], ["Pr", 0.345, 0.031, 0.893], ["O", 0.2642, 0.7928, 0.8324], ["O", 0.7877, 0.823, 0.7713], ["O", 0.9214, 0.0382, 0.8146], ["Sc", 0.0073, 0.9883, 0.7789], ["O", 0.093, 0.5097, 0.834], ["O", 0.3423, 0.1786, 0.9586], ["Sc", 0.9816, 0.8345, 0.9378], ["Sc", 0.2008, 0.6475, 0.867], ["O", 0.4483, 0.2514, 0.7358], ["O", 0.3113, 0.9574, 0.7347], ["Pr", 0.6895, 0.4736, 0.7408], ["O", 0.3194, 0.6896, 0.6415], ["O", 0.0798, 0.7148, 0.6954], ["O", 0.709, 0.3152, 0.7109], ["Pr", 0.6828, 0.7085, 0.8798], ["Sc", 0.7288, 0.9666, 0.7887], ["Pr", 0.2768, 0.5709, 0.8019], ["Sc", 0.9806, 0.2, 0.6684], ["O", 0.8625, 0.0475, 0.6954], ["O", 0.1845, 0.492, 0.9009], ["O", 0.627, 0.9293, 0.7502], ["O", 0.648, 0.9047, 0.862], ["O", 0.8573, 0.6859, 0.6441], ["O", 0.0349, 0.0342, 0.6445], ["Sc", 0.8059, 0.4239, 0.8801], ["Sc", 0.6948, 0.1878, 0.9396], ["O", 0.4176, 0.1324, 0.7945], ["O", 0.8401, 0.6533, 0.9571], ["O", 0.1766, 0.2154, 0.6987], ["O", 0.1311, 0.7988, 0.9581], ["O", 0.8372, 0.1599, 0.9621], ["O", 0.3812, 0.1845, 0.6379], ["Pr", 0.9891, 0.8575, 0.6828], ["O", 0.7779, 0.4014, 0.8359], ["O", 0.5085, 0.9971, 0.6441], ["O", 0.0038, 0.6072, 0.8823], ["O", 0.3776, 0.6424, 0.8523], ["Pr", 0.0702, 0.2803, 0.737], ["O", 0.2697, 0.6905, 0.7621], ["Sc", 0.6738, 0.9665, 0.6717], ["O", 0.787, 0.6221, 0.7017], ["Pr", 0.0146, 0.0233, 0.8673], ["O", 0.5926, 0.2032, 0.902], ["O", 0.6782, 0.8454, 0.9596], ["O", 0.8946, 0.5899, 0.7722], ["Pr", 0.9564, 0.6326, 0.8202], ["O", 0.018, 0.9261, 0.7322], ["Pr", 0.8873, 0.4893, 0.6776], ["Sc", 0.0043, 0.3048, 0.8945], ["O", 0.9996, 0.9955, 0.9612], ["O", 0.6738, 0.3274, 0.9628], ["Pr", 0.9485, 0.2715, 0.819], ["O", 0.1926, 0.1706, 0.7633], ["O", 0.2953, 0.6354, 0.9583], ["O", 0.679, 0.4978, 0.8897], ["O", 0.2265, 0.0489, 0.8528], ["Pr", 0.3184, 0.837, 0.6798], ["Sc", 0.3985, 0.3067, 0.778], ["Pr", 0.3316, 0.4185, 0.8655], ["O", 0.1598, 0.3211, 0.6427], ["Pr", 0.5609, 0.3997, 0.932], ["O", 0.4764, 0.5043, 0.9621], ["Pr", 0.5384, 0.1904, 0.6724], ["Sc", 0.7959, 0.9203, 0.7311], ["O", 0.0032, 0.1433, 0.9111], ["Sc", 0.6129, 0.2408, 0.8148], ["O", 0.3068, 0.8057, 0.8986], ["O", 0.5424, 0.0029, 0.6983], ["O", 0.0998, 0.3787, 0.7808], ["O", 0.327, 0.3135, 0.9104]]}, "definitions": "The barrier for holes is the channel's valence edge less the insulator's, and that for electrons is the insulator's conduction edge less the channel's. By our own rule, the glass's valence edge passes over one filled level for every 20 anions, which in oxides usually puts it 0.2 to 0.7 eV under the highest, and with nitrogen can put it further. Its conduction edge passes over up to as many empty levels that are spread over fewer than ten atoms.", "run_times": ["r²SCAN and HSE06 on the channel's crystal in our DFT code (4 atoms): 11 s on 16 vCPUs (Intel Xeon).", "melt, quench and vibrations of the glass with PET-MAD, 6 runs (100 atoms): 1,137 to 1,873 s each on 4 vCPUs (AMD EPYC).", "r²SCAN relaxation of the glass in our DFT code, 6 runs (100 atoms): 217 to 840 s each on 16 vCPUs (Intel Xeon).", "levels of the glass in our DFT code, once with HSE06 and twice with dielectric-dependent PBE0, 6 runs (100 atoms): 319 to 1,586 s each on 16 vCPUs (Intel Xeon).", "melt and quench of the insulator on the channel with PET-MAD, 10 runs (282 atoms): 1,145 to 1,337 s each on 16 vCPUs (AMD EPYC).", "r²SCAN relaxation of the stack in our DFT code, 10 runs (372 atoms): 489 to 1,233 s each on 16 vCPUs (Intel Xeon)."]}